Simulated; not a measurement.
{"formula": "V3Al2", "space_group": "C2/c", "property": "plasma frequency and Fermi velocity", "method": {"name": "r²SCAN", "program": "The DFT code and BoltzTraP2 26.3.1", "known_error": "In our tests on 28 metals, its plasma frequencies missed the measured ones by 13% in the median and were mostly too high, most of all in the magnets Fe and FeSn, at 1.7 and 2.6 times the measured."}, "notes": ["BoltzTraP2 interpolated the bands from 1101 irreducible k-points. The sums over the Fermi surface are at 300 K, without spin–orbit coupling. The plasma frequency is Drude's, unscreened. All electrons are taken to have one mean free path λ, which isn't calculated. Correlations that make electrons heavier are left out."], "values": {"plasma_frequency_eV": 2.57, "rms_fermi_velocity_1e5_m_per_s": 2.13, "resistivity_times_mean_free_path_1e-16_ohm_m2": 16.7, "lowest_plasma_frequency_eV": 2.27, "highest_plasma_frequency_eV": 2.8, "resistivity_times_mean_free_path_along_best_axis_1e-16_ohm_m2": 14.2, "resistivity_times_mean_free_path_along_worst_axis_1e-16_ohm_m2": 20.7}, "structure": {"cell": {"a": 9.234, "b": 4.912, "c": 6.616, "beta": 111.62}, "sites": [["V", "4e", 0, 0.1352, 0.25], ["V", "8f", 0.0995, 0.3616, 0.9536], ["Al", "8f", 0.1967, 0.1585, 0.6485]], "relaxed_in": "r²SCAN", "starting_structure": "a calculated one from the Alexandria database"}, "ground_state": {"method": "r²SCAN", "program": "dft", "energy_above_hull_meV_per_atom": 133, "magnetic_order": "none"}, "notes_on_the_results": {"notes": ["The plasma frequency is 2.80 eV along b, 2.60 at 13° from [101] and 2.27 at 7° from [10−1], with a root mean square of 2.57. On their own k-mesh, these sums have 0.78 states per eV and atom at the Fermi level.", "The resistivity times λ is 14.2 × 10⁻¹⁶ Ω m² along b, 16.4 at 10° from [101] and 20.7 at 10° from [10−1], with a harmonic mean of 16.7."]}, "run_times": {"this_property": ["r²SCAN single point with band energies, 5 runs (10 atoms, 320 k-points): from 8 s (bands at 152 k-points) to 17 s (bands at 1,101 k-points) on 16 vCPUs (AMD EPYC), summing to 55 s.", "BoltzTraP2, band interpolation and Boltzmann transport, 3 runs (10 atoms, 7 bands): from 4 s (152 irreducible k-points) to 7 s (1,101 irreducible k-points) on 4 vCPUs (Intel Xeon), summing to 15 s.", "Together these used 16 vCPU-minutes."]}}